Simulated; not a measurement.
{"material": "VPd₂ on BP(001)", "family": "metallic compounds on III–V and II–VI semiconductors", "design": {"semiconductor": "BP", "face": "(001)", "contact": "VPd2"}, "name": "VPd₂ on BP(001)", "semiconductor": "BP", "semiconductor_face": "(001)", "contact": "VPd2", "contact_structure": "relaxed from COD 1523676", "contact_space_group": "Immm", "spin": "none, so any magnetic order is left out", "terminating_element": null, "segregated_element": null, "method": "Periodic cells of alternating semiconductor and contact, each with two interfaces and its own orientation of the contact, which takes the strain. The learned potential PET-MAD chose each cell's endings and arrangement. Our DFT code then relaxed all but the semiconductor's middle in r²SCAN (PAW, 480 eV). A barrier joins r²SCAN's Fermi level to the bulk's HSE06 band edges through the electrostatic potential in that middle, with spin–orbit coupling in the valence edge. It and the interface energy are means of the cell's two interfaces. The interface energy is against the bulk semiconductor and the strained contact, whose strain energy is the learned potential's, at the chemical potentials given, which are in the middle of any range that is left free, and against the pure element for any added atoms. That with no reservoir has each cell at the potentials that favour it least, of those that the two crystals allow. A relaxation has settled once its forces are under 0.12 eV/Å and the next step promises under 0.03 eV, or once they are under 0.35 eV/Å and two steps have gained under 0.03 eV.", "check_against_measurements": {"summary": "This method failed its comparison with measurements on such contacts. Against 47 published barriers of cleanly laid contacts on III–V crystals, nearly all pure metals and two on an antimony-covered face, it was 0.30 eV off (root mean square), and 0.19 eV too low on average. The difference between two contacts on one crystal was 0.22 eV off, which is worse than the 0.17 eV of predicting none, though the difference between two semiconductors under one metal did beat that. These compounds, the ordered alloys and interface energies are unchecked. So these values are this method's, and aren't known to be a real contact's.", "properties": {}}, "notes": ["every interface is clean and at 0 K; the search lets the outer 3 to 4 Å of each crystal mix, which for a reactive metal can take up most or all of the contact, as that may be only 11 Å thick", "the search is short and can miss the lowest arrangement, and the barriers have no image lowering or band bending", "the k-mesh is shifted to leave out the zone's centre, so states at a band's very edge aren't sampled; a negative barrier means that the Fermi level lies in the band, and its size is rough", "VASP supplied the band edges' small steps from the k-mesh to the true extrema, and the spin–orbit shift"], "caution": "Some of these results are doubtful; see the notes after them.", "electron_barrier_eV": 1.29, "hole_barrier_eV": 0.66, "hse06_band_gap_eV": 1.95, "interface_energy_J_per_m2": 1.27, "interface_energy_with_no_reservoir_J_per_m2": 2.0, "values_are": "means over the cells", "cells_without_a_result": 0, "barrier_standard_error_eV": 0.1, "barrier_standard_error_is": "from the 0.14 eV by which such a contact's cells usually scatter", "chemical_potentials_against_the_elements_eV": {"B": -0.48, "P": -0.48, "V": -0.42, "Pd": -0.21}, "cells": [{"contact_face": "(001)", "contact_strains_percent": [3.5, -3.3], "area_angstrom2": 61.6, "formula": "B54P61Pd48V18", "electron_barrier_eV": 1.33, "hole_barrier_eV": 0.62, "interface_energy_J_per_m2": 1.22, "k_mesh": [4, 4, 1], "largest_force_eV_per_angstrom": 0.081, "relaxation_settled": true, "thickest_mixed_layer_angstrom": 0.5, "contact_atoms": 66, "contact_atoms_over_3.6_angstrom_from_the_semiconductors": 46, "structure_from_the_learned_potential": {"lattice_angstrom": [[6.409, 0.0, 0.0], [0.0, 9.614, 0.0], [2.394, -0.491, 38.13]], "species": ["V", "V", "V", "V", "V", "V", "Pd", "Pd", "Pd", "Pd", "Pd", "Pd", "Pd", "Pd", "Pd", "Pd", "Pd", "Pd", "P", "P", "P", "P", "P", "P", "B", "B", "B", "B", "B", "B", "P", "P", "P", "P", "P", "P", "B", "B", "B", "B", "B", "B", "P", "P", "P", "P", "P", "P", "B", "B", "B", "B", "B", "B", "P", "P", "P", "P", "P", "P", "B", "B", "B", "B", "B", "B", "P", "P", "P", "P", "P", "P", "B", "B", "B", "B", "B", "B", "P", "P", "P", "P", "P", "P", "B", "B", "B", "B", "B", "B", "P", "P", "P", "P", "P", "P", "B", "B", "B", "B", "B", "B", "P", "P", "P", "P", "P", "P", "B", "B", "B", "B", "B", "B", "P", "P", "P", "P", "P", "P", "B", "B", "B", "B", "B", "B", "P", "P", "P", "P", "P", "P", "Pd", "Pd", "Pd", "Pd", "P", "Pd", "Pd", "Pd", "Pd", "Pd", "Pd", "Pd", "Pd", "V", "V", "V", "V", "V", "V", "Pd", "Pd", "Pd", "Pd", "Pd", "Pd", "Pd", "Pd", "Pd", "Pd", "Pd", "Pd", "V", "V", "V", "V", "V", "V", "Pd", "Pd", "Pd", "Pd", "Pd", "Pd", "Pd", "Pd", "Pd", "Pd", "Pd", "Pd"], "cartesian_positions_angstrom": [[2.121, 8.83, -14.792], [4.312, 7.173, -14.789], [6.37, 0.801, -14.743], [0.06, 5.59, -14.74], [4.27, 2.427, -14.705], [2.151, 3.966, -14.705], [0.011, 8.003, -13.516], [4.189, 9.563, -13.439], [2.237, 6.442, -13.431], [0.007, 3.194, -13.388], [2.106, 1.567, -13.383], [4.318, 4.821, -13.38], [6.383, 0.72, -12.0], [0.041, 5.668, -11.993], [2.173, 4.1, -11.869], [4.254, 2.289, -11.866], [4.476, 7.564, -11.682], [1.961, 8.459, -11.683], [4.784, 9.567, -10.356], [1.628, 6.461, -10.357], [1.582, 0.473, -10.121], [4.834, 5.936, -10.12], [4.794, 3.602, -10.103], [1.621, 2.803, -10.099], [3.235, 0.081, -9.118], [3.178, 6.33, -9.12], [0.052, 6.357, -9.103], [6.363, 0.056, -9.104], [6.411, 3.204, -9.048], [3.207, 3.204, -8.988], [3.207, 8.012, -8.039], [0.002, 8.013, -8.024], [6.344, 1.607, -7.91], [0.069, 4.802, -7.912], [3.15, 4.803, -7.894], [3.264, 1.607, -7.891], [1.606, 8.006, -6.863], [4.807, 8.017, -6.864], [4.814, 4.811, -6.818], [1.598, 1.6, -6.816], [1.604, 4.806, -6.735], [4.808, 1.606, -6.734], [1.602, 3.192, -5.651], [1.602, 6.428, -5.668], [1.603, -0.013, -5.695], [4.809, 3.221, -5.65], [4.808, 6.422, -5.695], [4.81, -0.019, -5.669], [3.203, -0.008, -4.54], [3.205, 3.205, -4.522], [3.209, 6.418, -4.539], [6.414, -0.01, -4.539], [6.41, 3.205, -4.521], [6.406, 6.42, -4.54], [3.205, 1.602, -3.399], [3.205, 4.807, -3.399], [3.205, 8.012, -3.399], [6.409, 1.602, -3.399], [6.409, 4.807, -3.399], [6.409, 8.012, -3.399], [4.807, 8.012, -2.266], [4.807, 1.602, -2.266], [4.807, 4.807, -2.266], [1.602, 8.012, -2.266], [1.602, 1.602, -2.266], [1.602, 4.807, -2.266], [4.807, 9.614, -1.133], [4.807, 3.205, -1.133], [4.807, 6.409, -1.133], [1.602, 9.614, -1.133], [1.602, 3.205, -1.133], [1.602, 6.409, -1.133], [0.0, 6.409, 0.0], [0.0, 0.0, 0.0], [0.0, 3.205, 0.0], [3.205, 6.409, 0.0], [3.205, 0.0, 0.0], [3.205, 3.205, 0.0], [0.0, 8.012, 1.133], [0.0, 1.602, 1.133], [0.0, 4.807, 1.133], [3.205, 8.012, 1.133], [3.205, 1.602, 1.133], [3.205, 4.807, 1.133], [1.602, 4.807, 2.266], [1.602, 8.012, 2.266], [1.602, 1.602, 2.266], [4.807, 4.807, 2.266], [4.807, 8.012, 2.266], [4.807, 1.602, 2.266], [1.602, 6.409, 3.399], [1.602, 0.0, 3.399], [1.602, 3.205, 3.399], [4.807, 6.409, 3.399], [4.807, 0.0, 3.399], [4.807, 3.205, 3.399], [3.199, 3.209, 4.538], [3.194, 6.41, 4.536], [3.201, -0.006, 4.536], [0.005, 3.211, 4.532], [0.01, 6.407, 4.533], [0.004, -0.006, 4.532], [3.188, 4.817, 5.681], [3.192, 8.004, 5.682], [3.198, 1.599, 5.663], [0.007, 4.814, 5.678], [0.013, 8.001, 5.672], [0.01, 1.602, 5.651], [4.816, 1.603, 6.761], [4.813, 7.987, 6.776], [4.802, 4.833, 6.783], [1.597, 1.593, 6.807], [1.596, 8.017, 6.853], [1.594, 4.803, 6.856], [4.825, 9.593, 7.854], [4.812, 3.225, 7.866], [4.809, 6.413, 7.959], [1.594, 3.162, 7.976], [1.587, 0.028, 7.996], [1.589, 6.414, 8.019], [3.276, 9.613, 9.017], [3.247, 3.205, 9.046], [6.355, 3.186, 9.056], [6.333, 0.004, 9.095], [3.225, 6.405, 9.133], [6.375, 6.423, 9.166], [3.693, 1.595, 10.084], [3.269, 8.057, 10.191], [5.971, 1.612, 10.202], [0.005, 4.757, 10.216], [3.278, 4.763, 10.216], [6.282, 8.052, 10.308], [1.673, 8.764, 11.627], [1.671, 4.47, 11.726], [4.848, 4.239, 11.788], [4.618, 8.34, 11.984], [2.788, 1.216, 12.098], [0.497, 1.818, 12.346], [0.239, 6.603, 12.593], [4.492, 1.037, 13.723], [2.608, 2.948, 13.791], [4.39, 5.776, 13.908], [2.463, 7.581, 13.892], [0.233, 9.096, 13.885], [0.212, 4.222, 13.954], [0.216, 6.698, 15.167], [0.336, 1.868, 15.157], [4.565, 8.257, 15.193], [2.392, 0.344, 15.198], [2.305, 5.215, 15.283], [4.591, 3.461, 15.282], [4.521, 5.9, 16.562], [4.556, 1.099, 16.453], [2.4, 7.534, 16.54], [0.254, 4.305, 16.588], [2.405, 2.726, 16.492], [0.275, 9.119, 16.53], [2.396, 5.11, 17.972], [2.422, 0.333, 17.933], [0.264, 6.715, 17.959], [4.523, 3.485, 17.97], [0.266, 1.902, 17.956], [4.546, 8.325, 17.943], [0.252, 4.306, 19.312], [0.282, 9.114, 19.281], [4.533, 5.906, 19.296], [2.39, 2.711, 19.299], [4.549, 1.097, 19.29], [2.406, 7.522, 19.275], [2.397, 5.106, 20.631], [2.41, 0.314, 20.608], [0.264, 6.712, 20.618], [4.533, 3.502, 20.638], [0.264, 1.906, 20.629], [4.549, 8.323, 20.609], [0.269, 4.305, 22.077], [0.268, 9.123, 22.042], [4.546, 5.91, 22.048], [2.399, 2.704, 22.073], [4.535, 1.106, 22.072], [2.408, 7.519, 21.996]]}, "structure_relaxed_in_r2scan": {"lattice_angstrom": [[6.409, 0.0, 0.0], [0.0, 9.614, 0.0], [2.395, -0.485, 38.099]], "species": ["V", "V", "V", "V", "V", "V", "Pd", "Pd", "Pd", "Pd", "Pd", "Pd", "Pd", "Pd", "Pd", "Pd", "Pd", "Pd", "P", "P", "P", "P", "P", "P", "B", "B", "B", "B", "B", "B", "P", "P", "P", "P", "P", "P", "B", "B", "B", "B", "B", "B", "P", "P", "P", "P", "P", "P", "B", "B", "B", "B", "B", "B", "P", "P", "P", "P", "P", "P", "B", "B", "B", "B", "B", "B", "P", "P", "P", "P", "P", "P", "B", "B", "B", "B", "B", "B", "P", "P", "P", "P", "P", "P", "B", "B", "B", "B", "B", "B", "P", "P", "P", "P", "P", "P", "B", "B", "B", "B", "B", "B", "P", "P", "P", "P", "P", "P", "B", "B", "B", "B", "B", "B", "P", "P", "P", "P", "P", "P", "B", "B", "B", "B", "B", "B", "P", "P", "P", "P", "P", "P", "Pd", "Pd", "Pd", "Pd", "P", "Pd", "Pd", "Pd", "Pd", "Pd", "Pd", "Pd", "Pd", "V", "V", "V", "V", "V", "V", "Pd", "Pd", "Pd", "Pd", "Pd", "Pd", "Pd", "Pd", "Pd", "Pd", "Pd", "Pd", "V", "V", "V", "V", "V", "V", "Pd", "Pd", "Pd", "Pd", "Pd", "Pd", "Pd", "Pd", "Pd", "Pd", "Pd", "Pd"], "cartesian_positions_angstrom": [[2.13, 8.849, -14.739], [4.306, 7.161, -14.737], [6.379, 0.792, -14.712], [0.048, 5.611, -14.709], [4.282, 2.417, -14.688], [2.141, 3.978, -14.685], [0.012, 8.009, -13.439], [4.198, 9.571, -13.372], [2.231, 6.444, -13.371], [0.007, 3.198, -13.36], [2.106, 1.584, -13.341], [4.319, 4.811, -13.334], [6.388, 0.754, -11.963], [0.039, 5.649, -11.962], [2.167, 4.081, -11.881], [4.255, 2.311, -11.874], [4.439, 7.505, -11.698], [1.99, 8.517, -11.698], [4.762, 9.564, -10.395], [1.652, 6.463, -10.393], [1.553, 0.474, -10.118], [4.862, 5.931, -10.118], [4.802, 3.593, -10.092], [1.609, 2.814, -10.092], [3.229, 0.077, -9.134], [3.185, 6.33, -9.135], [0.072, 6.357, -9.114], [6.343, 0.05, -9.114], [6.411, 3.204, -9.04], [3.206, 3.204, -8.988], [3.207, 8.01, -8.051], [0.0, 8.01, -8.031], [6.34, 1.608, -7.915], [0.073, 4.8, -7.914], [3.154, 4.801, -7.894], [3.258, 1.607, -7.895], [1.607, 8.006, -6.873], [4.804, 8.015, -6.871], [4.819, 4.808, -6.818], [1.593, 1.598, -6.818], [1.607, 4.804, -6.738], [4.805, 1.604, -6.739], [1.602, 3.19, -5.653], [1.603, 6.428, -5.674], [1.602, -0.015, -5.7], [4.809, 3.217, -5.651], [4.808, 6.421, -5.699], [4.807, -0.019, -5.674], [3.201, -0.01, -4.543], [3.205, 3.204, -4.523], [3.209, 6.419, -4.543], [6.413, -0.011, -4.543], [6.41, 3.204, -4.522], [6.406, 6.42, -4.542], [3.205, 1.602, -3.399], [3.205, 4.807, -3.399], [3.205, 8.012, -3.399], [6.409, 1.602, -3.399], [6.409, 4.807, -3.399], [6.409, 8.012, -3.399], [4.807, 8.012, -2.266], [4.807, 1.602, -2.266], [4.807, 4.807, -2.266], [1.602, 8.012, -2.266], [1.602, 1.602, -2.266], [1.602, 4.807, -2.266], [4.807, 9.614, -1.133], [4.807, 3.205, -1.133], [4.807, 6.409, -1.133], [1.602, 9.614, -1.133], [1.602, 3.205, -1.133], [1.602, 6.409, -1.133], [0.0, 6.409, 0.0], [0.0, 0.0, 0.0], [0.0, 3.205, 0.0], [3.205, 6.409, 0.0], [3.205, 0.0, 0.0], [3.205, 3.205, 0.0], [0.0, 8.012, 1.133], [0.0, 1.602, 1.133], [0.0, 4.807, 1.133], [3.205, 8.012, 1.133], [3.205, 1.602, 1.133], [3.205, 4.807, 1.133], [1.602, 4.807, 2.266], [1.602, 8.012, 2.266], [1.602, 1.602, 2.266], [4.807, 4.807, 2.266], [4.807, 8.012, 2.266], [4.807, 1.602, 2.266], [1.602, 6.409, 3.399], [1.602, 0.0, 3.399], [1.602, 3.205, 3.399], [4.807, 6.409, 3.399], [4.807, 0.0, 3.399], [4.807, 3.205, 3.399], [3.199, 3.207, 4.54], [3.192, 6.409, 4.537], [3.201, -0.007, 4.537], [0.005, 3.208, 4.534], [0.01, 6.406, 4.534], [0.004, -0.006, 4.533], [3.189, 4.814, 5.679], [3.191, 8.004, 5.679], [3.199, 1.596, 5.662], [0.009, 4.811, 5.676], [0.011, 8.002, 5.672], [0.01, 1.6, 5.654], [4.817, 1.602, 6.762], [4.81, 7.988, 6.776], [4.804, 4.827, 6.782], [1.597, 1.591, 6.808], [1.595, 8.015, 6.852], [1.595, 4.8, 6.852], [4.824, 9.593, 7.858], [4.814, 3.222, 7.872], [4.814, 6.411, 7.949], [1.593, 3.161, 7.969], [1.586, 0.022, 7.991], [1.591, 6.41, 8.007], [3.27, 9.607, 9.024], [3.243, 3.204, 9.046], [6.361, 3.191, 9.06], [6.336, -0.002, 9.105], [3.23, 6.404, 9.121], [6.379, 6.415, 9.155], [3.674, 1.588, 10.085], [3.292, 8.045, 10.183], [5.976, 1.613, 10.197], [0.004, 4.768, 10.222], [3.283, 4.772, 10.2], [6.283, 8.029, 10.299], [1.675, 8.798, 11.625], [1.686, 4.456, 11.725], [4.836, 4.258, 11.797], [4.662, 8.256, 11.995], [2.774, 1.263, 12.13], [0.48, 1.797, 12.367], [0.322, 6.593, 12.618], [4.485, 0.999, 13.724], [2.598, 2.905, 13.802], [4.434, 5.832, 13.887], [2.494, 7.617, 13.879], [0.231, 9.079, 13.889], [0.2, 4.192, 13.939], [0.254, 6.697, 15.188], [0.321, 1.868, 15.172], [4.57, 8.278, 15.223], [2.371, 0.372, 15.221], [2.32, 5.207, 15.247], [4.554, 3.509, 15.282], [4.53, 5.918, 16.547], [4.554, 1.122, 16.449], [2.406, 7.531, 16.537], [0.249, 4.314, 16.584], [2.39, 2.727, 16.491], [0.275, 9.125, 16.545], [2.397, 5.117, 17.963], [2.427, 0.346, 17.928], [0.265, 6.723, 17.97], [4.516, 3.486, 17.967], [0.262, 1.904, 17.964], [4.543, 8.338, 17.949], [0.265, 4.31, 19.317], [0.283, 9.121, 19.289], [4.543, 5.917, 19.294], [2.382, 2.721, 19.322], [4.548, 1.111, 19.308], [2.398, 7.532, 19.282], [2.404, 5.112, 20.635], [2.406, 0.318, 20.615], [0.266, 6.71, 20.639], [4.538, 3.512, 20.647], [0.262, 1.911, 20.647], [4.547, 8.333, 20.626], [0.269, 4.313, 22.081], [0.271, 9.121, 22.056], [4.539, 5.921, 22.059], [2.4, 2.712, 22.067], [4.534, 1.11, 22.073], [2.408, 7.526, 22.019]]}}, {"contact_face": "(011)", "contact_strains_percent": [5.0, -4.9], "area_angstrom2": 61.6, "formula": "B60P67Pd39V15", "electron_barrier_eV": 1.25, "hole_barrier_eV": 0.7, "interface_energy_J_per_m2": 1.32, "k_mesh": [4, 4, 1], "largest_force_eV_per_angstrom": 0.118, "relaxation_settled": true, "thickest_mixed_layer_angstrom": 0.0, "contact_atoms": 54, "contact_atoms_over_3.6_angstrom_from_the_semiconductors": 35, "structure_from_the_learned_potential": {"lattice_angstrom": [[-6.409, 0.0, 0.0], [-3.205, -9.614, 0.0], [0.874, -2.548, 37.521]], "species": ["V", "V", "V", "V", "V", "Pd", "Pd", "Pd", "Pd", "Pd", "Pd", "Pd", "Pd", "Pd", "Pd", "P", "P", "P", "P", "P", "P", "P", "B", "B", "B", "B", "B", "B", "P", "P", "P", "P", "P", "P", "B", "B", "B", "B", "B", "B", "P", "P", "P", "P", "P", "P", "B", "B", "B", "B", "B", "B", "P", "P", "P", "P", "P", "P", "B", "B", "B", "B", "B", "B", "P", "P", "P", "P", "P", "P", "B", "B", "B", "B", "B", "B", "P", "P", "P", "P", "P", "P", "B", "B", "B", "B", "B", "B", "P", "P", "P", "P", "P", "P", "B", "B", "B", "B", "B", "B", "P", "P", "P", "P", "P", "P", "B", "B", "B", "B", "B", "B", "P", "P", "P", "P", "P", "P", "B", "B", "B", "B", "B", "B", "P", "P", "P", "P", "P", "P", "B", "B", "B", "B", "B", "B", "P", "P", "P", "P", "P", "P", "Pd", "Pd", "Pd", "Pd", "Pd", "Pd", "Pd", "Pd", "Pd", "V", "V", "V", "V", "V", "Pd", "Pd", "Pd", "Pd", "Pd", "Pd", "Pd", "Pd", "Pd", "Pd", "V", "V", "V", "V", "V", "Pd", "Pd", "Pd", "Pd", "Pd", "Pd", "Pd", "Pd", "Pd", "Pd"], "cartesian_positions_angstrom": [[-3.136, -2.629, -16.792], [-6.925, -6.534, -16.721], [-5.074, -4.518, -16.787], [-1.239, -0.773, -16.668], [-8.977, -8.597, -16.622], [-3.062, -6.204, -15.756], [-5.816, -2.315, -15.595], [-7.58, -4.298, -15.638], [-3.813, -0.48, -15.506], [-5.031, -8.158, -15.476], [-3.754, -3.715, -14.579], [-7.584, -7.593, -14.392], [-1.849, -1.912, -14.332], [-5.625, -5.677, -14.355], [-6.256, -0.096, -14.158], [-3.459, -6.426, -13.6], [-6.408, -1.969, -12.507], [-6.345, -4.353, -12.499], [-3.175, -1.162, -12.48], [-6.451, -8.48, -12.469], [-3.249, -8.218, -12.439], [-3.172, -4.637, -12.438], [-4.793, -1.606, -11.384], [-7.952, -4.738, -11.385], [-4.858, -8.091, -11.348], [-1.587, -1.596, -11.332], [-8.025, -8.083, -11.338], [-4.791, -4.712, -11.324], [-7.975, -6.406, -10.295], [-4.84, -6.405, -10.286], [-1.623, -3.181, -10.189], [-4.853, -0.034, -10.183], [-4.757, -3.163, -10.176], [-1.575, -0.026, -10.164], [-3.202, -6.406, -9.15], [-6.408, -6.409, -9.11], [-6.4, -3.176, -9.077], [-3.214, -0.026, -9.071], [-3.191, -3.194, -9.031], [-0.004, -0.009, -9.023], [-6.405, -4.806, -7.964], [-3.204, -4.823, -7.958], [-6.411, -8.008, -7.961], [-3.197, -7.991, -7.956], [-6.412, -1.604, -7.907], [-3.202, -1.602, -7.908], [-4.806, -8.003, -6.82], [-4.806, -4.815, -6.817], [-8.008, -4.812, -6.819], [-8.008, -8.002, -6.813], [-4.807, -1.604, -6.783], [-1.602, -1.601, -6.78], [-1.604, -3.213, -5.669], [-4.804, -9.604, -5.67], [-4.806, -3.214, -5.669], [-8.011, -9.606, -5.669], [-8.008, -6.406, -5.673], [-4.808, -6.41, -5.674], [-6.408, -6.409, -4.536], [-6.409, -3.209, -4.534], [-3.204, -6.409, -4.539], [-3.205, -3.208, -4.532], [-6.408, -9.609, -4.534], [-3.204, -9.609, -4.532], [-6.409, -4.807, -3.399], [-6.409, -1.602, -3.399], [-3.205, -4.807, -3.399], [-3.205, -1.602, -3.399], [-6.409, -8.012, -3.399], [-3.205, -8.012, -3.399], [-4.807, -8.012, -2.266], [-4.807, -4.807, -2.266], [-8.012, -8.012, -2.266], [-1.602, -4.807, -2.266], [-1.602, -1.602, -2.266], [-4.807, -1.602, -2.266], [-4.807, -6.409, -1.133], [-4.807, -3.205, -1.133], [-8.012, -6.409, -1.133], [-1.602, -3.205, -1.133], [-1.602, 0.0, -1.133], [-4.807, 0.0, -1.133], [0.0, 0.0, 0.0], [-3.205, -6.409, 0.0], [-3.205, 0.0, 0.0], [-6.409, -6.409, 0.0], [-6.409, -3.205, 0.0], [-3.205, -3.205, 0.0], [-3.205, -8.012, 1.133], [-3.205, -4.807, 1.133], [-6.409, -8.012, 1.133], [-6.409, -4.807, 1.133], [-6.409, -1.602, 1.133], [-3.205, -1.602, 1.133], [-4.807, -1.602, 2.266], [-8.012, -8.012, 2.266], [-1.602, -1.602, 2.266], [-4.807, -8.012, 2.266], [-4.807, -4.807, 2.266], [-1.602, -4.807, 2.266], [-8.012, -9.614, 3.399], [-8.012, -6.409, 3.399], [-4.807, -9.614, 3.399], [-4.807, -6.409, 3.399], [-4.807, -3.205, 3.399], [-1.602, -3.205, 3.399], [-3.206, -3.202, 4.536], [-3.206, 0.002, 4.537], [-6.408, -3.209, 4.534], [0.002, -0.0, 4.533], [-3.204, -6.406, 4.532], [-6.411, -6.412, 4.534], [-3.219, -1.6, 5.675], [-6.409, -8.011, 5.678], [-6.394, -1.606, 5.664], [-3.212, -8.008, 5.666], [-3.202, -4.807, 5.67], [-6.415, -4.815, 5.671], [-1.594, -1.601, 6.752], [-4.807, -4.796, 6.784], [-8.025, -8.027, 6.791], [-4.802, -7.99, 6.822], [-8.013, -4.826, 6.823], [-4.814, -1.603, 6.852], [-1.595, -3.172, 7.897], [-1.594, -0.029, 7.894], [-4.796, -6.342, 7.956], [-8.019, -6.474, 7.958], [-4.815, -3.247, 7.971], [-8.042, -9.581, 7.984], [-3.174, -0.005, 9.022], [-6.4, -6.405, 9.072], [-3.177, -3.211, 9.045], [-6.436, -3.188, 9.088], [-3.207, -6.427, 9.13], [-3.269, -9.61, 9.125], [-6.028, -8.038, 10.127], [-3.328, -1.581, 10.121], [-6.852, -4.776, 10.202], [-2.741, -4.81, 10.181], [-6.427, -1.604, 10.248], [-3.583, -8.012, 10.282], [-7.783, -8.212, 11.651], [-1.778, -2.151, 11.626], [-5.687, -6.222, 11.772], [-4.833, -1.462, 11.936], [-3.863, -4.002, 12.045], [-3.75, -7.879, 12.701], [-1.944, -5.766, 12.733], [-6.444, -3.799, 12.615], [-5.828, -9.586, 12.824], [-0.528, -1.514, 13.914], [-6.386, -7.416, 13.999], [-8.239, -9.342, 14.003], [-4.401, -5.616, 13.972], [-2.282, -3.454, 13.989], [-3.039, -1.26, 15.076], [-4.899, -3.134, 14.743], [-6.866, -5.078, 15.003], [-2.418, -7.04, 15.07], [-4.342, -8.941, 15.119], [-1.094, -2.76, 16.177], [-3.077, -4.654, 16.124], [-5.017, -6.603, 16.223], [-6.946, -8.554, 16.272], [-5.612, -0.897, 16.226], [-3.044, -8.252, 17.367], [-1.773, -0.569, 17.393], [-3.658, -2.434, 17.342], [-5.536, -4.274, 17.253], [-7.485, -6.224, 17.294], [-4.258, -0.239, 18.615], [-6.183, -2.135, 18.569], [-1.698, -4.02, 18.467], [-3.608, -5.952, 18.453], [-5.539, -7.902, 18.533], [-2.334, -1.729, 19.717], [-4.243, -3.635, 19.618], [-6.18, -5.514, 19.551], [-8.101, -7.425, 19.544], [-3.653, -9.399, 19.64]]}, "structure_relaxed_in_r2scan": {"lattice_angstrom": [[-6.409, 0.0, 0.0], [-3.205, -9.614, 0.0], [0.9, -2.525, 37.498]], "species": ["V", "V", "V", "V", "V", "Pd", "Pd", "Pd", "Pd", "Pd", "Pd", "Pd", "Pd", "Pd", "Pd", "P", "P", "P", "P", "P", "P", "P", "B", "B", "B", "B", "B", "B", "P", "P", "P", "P", "P", "P", "B", "B", "B", "B", "B", "B", "P", "P", "P", "P", "P", "P", "B", "B", "B", "B", "B", "B", "P", "P", "P", "P", "P", "P", "B", "B", "B", "B", "B", "B", "P", "P", "P", "P", "P", "P", "B", "B", "B", "B", "B", "B", "P", "P", "P", "P", "P", "P", "B", "B", "B", "B", "B", "B", "P", "P", "P", "P", "P", "P", "B", "B", "B", "B", "B", "B", "P", "P", "P", "P", "P", "P", "B", "B", "B", "B", "B", "B", "P", "P", "P", "P", "P", "P", "B", "B", "B", "B", "B", "B", "P", "P", "P", "P", "P", "P", "B", "B", "B", "B", "B", "B", "P", "P", "P", "P", "P", "P", "Pd", "Pd", "Pd", "Pd", "Pd", "Pd", "Pd", "Pd", "Pd", "V", "V", "V", "V", "V", "Pd", "Pd", "Pd", "Pd", "Pd", "Pd", "Pd", "Pd", "Pd", "Pd", "V", "V", "V", "V", "V", "Pd", "Pd", "Pd", "Pd", "Pd", "Pd", "Pd", "Pd", "Pd", "Pd"], "cartesian_positions_angstrom": [[-3.195, -2.626, -16.794], [-6.979, -6.544, -16.687], [-5.118, -4.483, -16.762], [-1.273, -0.743, -16.625], [-9.02, -8.548, -16.616], [-3.091, -6.176, -15.731], [-5.855, -2.306, -15.563], [-7.579, -4.307, -15.616], [-3.835, -0.489, -15.457], [-5.065, -8.156, -15.432], [-3.788, -3.708, -14.532], [-7.628, -7.577, -14.383], [-1.864, -1.949, -14.338], [-5.624, -5.686, -14.368], [-6.311, -0.106, -14.172], [-3.449, -6.413, -13.584], [-6.406, -1.948, -12.517], [-6.327, -4.382, -12.5], [-3.161, -1.169, -12.504], [-6.439, -8.449, -12.495], [-3.254, -8.217, -12.444], [-3.16, -4.63, -12.426], [-4.783, -1.607, -11.402], [-7.942, -4.742, -11.383], [-4.856, -8.082, -11.348], [-1.585, -1.6, -11.344], [-8.023, -8.081, -11.349], [-4.776, -4.734, -11.317], [-7.976, -6.406, -10.29], [-4.829, -6.411, -10.27], [-1.615, -3.181, -10.197], [-4.845, -0.037, -10.195], [-4.752, -3.166, -10.188], [-1.578, -0.026, -10.177], [-3.197, -6.412, -9.142], [-6.406, -6.42, -9.107], [-6.396, -3.175, -9.085], [-3.211, -0.03, -9.079], [-3.187, -3.198, -9.038], [-0.001, -0.015, -9.036], [-6.404, -4.807, -7.97], [-3.2, -4.823, -7.962], [-6.411, -8.019, -7.958], [-3.195, -8.002, -7.961], [-6.409, -1.607, -7.912], [-3.198, -1.603, -7.916], [-4.803, -8.004, -6.819], [-4.806, -4.812, -6.822], [-8.007, -4.81, -6.822], [-8.009, -8.007, -6.812], [-4.803, -1.606, -6.789], [-1.6, -1.603, -6.783], [-1.603, -3.213, -5.669], [-4.803, -9.606, -5.672], [-4.805, -3.213, -5.67], [-8.01, -9.612, -5.67], [-8.008, -6.406, -5.68], [-4.809, -6.406, -5.678], [-6.411, -6.409, -4.536], [-6.409, -3.209, -4.534], [-3.203, -6.409, -4.539], [-3.205, -3.209, -4.532], [-6.407, -9.61, -4.534], [-3.204, -9.61, -4.534], [-6.409, -4.807, -3.399], [-6.409, -1.602, -3.399], [-3.205, -4.807, -3.399], [-3.205, -1.602, -3.399], [-6.409, -8.012, -3.399], [-3.205, -8.012, -3.399], [-4.807, -8.012, -2.266], [-4.807, -4.807, -2.266], [-8.012, -8.012, -2.266], [-1.602, -4.807, -2.266], [-1.602, -1.602, -2.266], [-4.807, -1.602, -2.266], [-4.807, -6.409, -1.133], [-4.807, -3.205, -1.133], [-8.012, -6.409, -1.133], [-1.602, -3.205, -1.133], [-1.602, 0.0, -1.133], [-4.807, 0.0, -1.133], [0.0, 0.0, 0.0], [-3.205, -6.409, 0.0], [-3.205, 0.0, 0.0], [-6.409, -6.409, 0.0], [-6.409, -3.205, 0.0], [-3.205, -3.205, 0.0], [-3.205, -8.012, 1.133], [-3.205, -4.807, 1.133], [-6.409, -8.012, 1.133], [-6.409, -4.807, 1.133], [-6.409, -1.602, 1.133], [-3.205, -1.602, 1.133], [-4.807, -1.602, 2.266], [-8.012, -8.012, 2.266], [-1.602, -1.602, 2.266], [-4.807, -8.012, 2.266], [-4.807, -4.807, 2.266], [-1.602, -4.807, 2.266], [-8.012, -9.614, 3.399], [-8.012, -6.409, 3.399], [-4.807, -9.614, 3.399], [-4.807, -6.409, 3.399], [-4.807, -3.205, 3.399], [-1.602, -3.205, 3.399], [-3.206, -3.202, 4.54], [-3.207, 0.002, 4.542], [-6.407, -3.212, 4.539], [0.004, -0.002, 4.538], [-3.203, -6.408, 4.537], [-6.412, -6.412, 4.54], [-3.215, -1.6, 5.675], [-6.409, -8.011, 5.684], [-6.395, -1.608, 5.667], [-3.211, -8.009, 5.668], [-3.202, -4.807, 5.671], [-6.413, -4.816, 5.676], [-1.594, -1.602, 6.761], [-4.806, -4.8, 6.791], [-8.025, -8.026, 6.804], [-4.8, -7.997, 6.83], [-8.013, -4.814, 6.828], [-4.811, -1.612, 6.849], [-1.592, -3.167, 7.911], [-1.592, -0.029, 7.907], [-4.795, -6.352, 7.959], [-8.021, -6.46, 7.954], [-4.811, -3.251, 7.971], [-8.035, -9.595, 7.978], [-3.176, -0.016, 9.036], [-6.403, -6.404, 9.081], [-3.176, -3.208, 9.063], [-6.428, -3.194, 9.095], [-3.201, -6.422, 9.131], [-3.258, -9.622, 9.13], [-6.06, -8.041, 10.144], [-3.33, -1.58, 10.155], [-6.839, -4.773, 10.219], [-2.746, -4.814, 10.195], [-6.429, -1.615, 10.256], [-3.521, -8.014, 10.274], [-7.853, -8.189, 11.584], [-1.766, -2.121, 11.664], [-5.701, -6.259, 11.755], [-4.868, -1.475, 11.996], [-3.865, -4.003, 12.035], [-3.765, -7.902, 12.714], [-1.969, -5.781, 12.759], [-6.466, -3.827, 12.612], [-5.88, -9.52, 12.789], [-0.491, -1.494, 13.897], [-6.354, -7.397, 14.028], [-8.242, -9.33, 13.976], [-4.379, -5.608, 13.95], [-2.278, -3.488, 13.972], [-3.044, -1.292, 15.021], [-4.929, -3.143, 14.754], [-6.884, -5.088, 15.013], [-2.446, -7.062, 15.095], [-4.372, -8.97, 15.147], [-1.066, -2.752, 16.154], [-3.058, -4.65, 16.124], [-5.001, -6.594, 16.217], [-6.92, -8.563, 16.261], [-5.582, -0.894, 16.213], [-3.051, -8.271, 17.388], [-1.783, -0.579, 17.409], [-3.67, -2.427, 17.344], [-5.514, -4.261, 17.257], [-7.473, -6.232, 17.296], [-4.277, -0.226, 18.604], [-6.214, -2.128, 18.567], [-1.719, -4.006, 18.454], [-3.621, -5.948, 18.444], [-5.553, -7.891, 18.533], [-2.329, -1.708, 19.735], [-4.234, -3.606, 19.619], [-6.171, -5.476, 19.545], [-8.09, -7.399, 19.54], [-3.654, -9.382, 19.66]]}}], "notes_on_the_results": {"notes": ["in cells 1 and 2 the two interfaces together are rich in the semiconductor's anions, as the search could choose among a face's endings and add atoms; a real contact with fewer to draw on could have another barrier", "the search could add or remove atoms at the chemical potentials given, as if from a reservoir, and the interface energy includes what that gained; had the two crystals been their only source, with pure elements left over, the same cells would give 2.00 J/m², or less if those elements reacted in turn"]}, "run_times": ["structure search with the learned potential PET-MAD, 2 runs (181 atoms): 855 to 971 s each on 16 vCPUs (AMD EPYC, Intel Xeon).", "r²SCAN relaxation in our DFT code, 2 runs (181 atoms): 123 to 706 s each on 16 vCPUs (AMD EPYC).", "r²SCAN single point in our DFT code (181 atoms): 2,223 s on 16 vCPUs (AMD EPYC).", "r²SCAN single point in our DFT code (181 atoms): 309 s on 16 vCPUs (Intel Xeon)."]}